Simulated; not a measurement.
{"formula": "K2BaBiH", "space_group": "P4/mmm", "property": "effective masses", "method": {"name": "r²SCAN+rVV10 without spin–orbit coupling or phonons, as the bare bands' conductivity masses, averaged over each edge's carriers at 300 K", "program": "The DFT code and BoltzTraP2 26.3.1", "known_error": "In our tests on two lead chalcogenides, of whose gaps spin–orbit coupling takes much, masses without it were about four times the measured ones or more."}, "notes": ["A carrier's mass is the harmonic mean over directions.", "The distance to the next band is the least at one k-point, among the states within 0.1 eV of the edge.", "Spin–orbit coupling splits a degenerate valence top, and can make the holes' density-of-states mass lighter.", "The remaining notes are on the crystal's structure and ground state.", "The ground state's two gaps alone don't show whether spin–orbit coupling has inverted the bands.", "Without spin–orbit coupling, the gap in r²SCAN+rVV10 of a compound of Pb, Bi or Po can be far wider than the real one, as it is in PbTe and Bi₂Te₃.", "With spin–orbit coupling a gap in r²SCAN+rVV10 is usually too narrow, unless the bands are inverted, so it needn't be nearer the real one than the gap without."], "caution": "Some of these results are doubtful; see the notes after them.", "values": {"electron_mass_mₑ": 0.43, "electron_masses_by_direction_mₑ": {"in the ab plane": 0.45, "along c": 0.4}, "electron_density_of_states_mass_mₑ": 0.71, "effective_density_of_conduction_states_at_300_K_per_cm3": 1.5e+19, "conduction_bottom_at": "A", "distance_to_the_next_conduction_band_eV": 0.0, "hole_mass_mₑ": 0.32, "hole_masses_by_direction_mₑ": {"in the ab plane": 0.22, "along c": 3.9}, "hole_density_of_states_mass_mₑ": 0.86, "effective_density_of_valence_states_at_300_K_per_cm3": 2e+19, "valence_top_at": "Γ", "distance_to_the_next_valence_band_eV": 0.0}, "structure": {"cell": {"a": 5.263, "c": 5.725}, "sites": [["K", "2e", 0, 0.5, 0.5], ["Ba", "1a", 0, 0, 0], ["Bi", "1c", 0.5, 0.5, 0], ["H", "1b", 0, 0, 0.5]], "relaxed_in": "r²SCAN+rVV10", "starting_structure": "a calculated one from the Alexandria database"}, "ground_state": {"method": "r²SCAN+rVV10", "program": "dft", "energy_above_hull_meV_per_atom": 4, "magnetic_order": "none"}, "notes_on_the_results": {"notes": ["Spin–orbit coupling, which is left out, takes much of HSE06's gap, so the real masses may be far from these, and even several times lighter.", "Two bands meet at the conduction bottom, to within 5 meV.", "Two bands meet at the valence top, to within 5 meV.", "Spin–orbit coupling may invert these bands, which would make these masses false."]}, "run_times": {"this_property": ["r²SCAN+rVV10 single point with band energies, 4 runs (5 atoms, 150 k-points): from 9 s (bands at 45 k-points) to 14 s (bands at 172 k-points) on 4 vCPUs (Intel Xeon), summing to 42 s.", "r²SCAN+rVV10 single point with band energies, 3 runs (5 atoms, 150 k-points): from 6 s (bands at 244 k-points) to 11 s (bands at 320 k-points) on 16 vCPUs (Intel Xeon), summing to 23 s.", "BoltzTraP2, band interpolation and Boltzmann transport (5 atoms, 5 bands, 552 irreducible k-points): 25 s on 4 vCPUs (AMD EPYC).", "Together these used 11 vCPU-minutes."]}}